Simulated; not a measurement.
{"formula": "Zr2RhPt", "space_group": "Amm2", "property": "relaxed structure and formation energy", "method": {"name": "r²SCAN", "program": "dft", "known_error": "On alloys and other crystals with few anions or none in our tests, it missed measured formation enthalpies by 0.05 eV per atom and volumes by 1.5% on average. Its competing phases and elements may have used any of our builds. Put on one zero, their energies agreed within 0.13 meV per atom in nine of ten, but about one magnetic run in fifty ended in another state."}, "notes": ["A learned potential took the relaxation's first steps, and DFT finished it. No distortion of lower symmetry was looked for, except any that an order of spins or orbitals brings, so the crystal may be unstable against one.", "The values with spin–orbit coupling rest on a further run, with no atom moved. All the others leave it out.", "The hull is built from a list of measured and predicted phases of these elements, in the same method. Most of those were relaxed by a learned potential and then loosely by DFT, which in a few left the potential's cell as it was.", "In our tests the cohesive energies of 22 transition metals missed by 0.4 eV per atom on average, and a compound carries its elements' errors in proportion.", "The states at the Fermi level are averaged over about 0.1 eV.", "A label such as Zr1 counts that element's sites, in the structure's order.", "The formation energy is relative to ω-Zr (lower in r²SCAN than its usual form), fcc Rh and fcc Pt.", "Our list of phases has no other structure of this formula, so none was compared."], "values": {"formation_energy_eV_per_atom": -1.028, "energy_above_hull_meV_per_atom": 11, "cohesive_energy_eV_per_atom": 6.65, "band_gap_eV": 0.0, "states_at_fermi_level_per_eV_per_atom": 0.73, "unenhanced_sommerfeld_coefficient_mJ_per_K2_per_mol_of_atoms": 1.72, "density_g_per_cm3": 10.7, "volume_Å3_per_atom": 18.65, "magnetic_order": "none", "formation_energy_with_spin_orbit_eV_per_atom": -1.025, "band_gap_with_spin_orbit_eV": 0.0, "states_at_fermi_level_with_spin_orbit_per_eV_per_atom": 0.7, "dimensions_of_bonding": 3, "is_polar": true, "nearest_neighbours_Å": {"Zr–Rh": 2.67, "Zr–Pt": 2.77}, "neighbours": {"Zr1": "3 Rh (1 at 2.67 and 2 at 2.99 Å), 4 Pt at 2.79 Å and 8 Zr (2 at 3.39, 4 at 3.52 and 2 at 3.62 Å)", "Zr2": "3 Pt (1 at 2.77 and 2 at 2.90 Å), 4 Rh at 2.77 Å and 8 Zr (2 at 3.39, 4 at 3.52 and 2 at 3.62 Å)", "Rh": "7 Zr (1 at 2.67, 4 at 2.77 and 2 at 2.99 Å) and 2 Pt at 2.86 Å", "Pt": "7 Zr (1 at 2.77, 4 at 2.79 and 2 at 2.90 Å) and 2 Rh at 2.86 Å"}, "shortest_distances_of_other_pairs_Å": {"Rh–Rh": 3.39, "Pt–Pt": 3.39}, "lowest_mixture_of_other_formulas": [{"formula": "ZrPt", "space_group": "Cmcm", "share_of_atoms": 0.5, "formation_energy_eV_per_atom": -1.207, "structure_is_from": "the Materials Project"}, {"formula": "ZrRh", "space_group": "Pnma", "share_of_atoms": 0.5, "formation_energy_eV_per_atom": -0.871, "structure_is_from": "the Materials Project"}], "energy_above_that_mixture_meV_per_atom": 11}, "structure": {"cell": {"a": 4.292, "b": 3.392, "c": 10.248}, "sites": [["Zr", "2a", 0, 0, 0], ["Zr", "2b", 0.5, 0, 0.2843], ["Rh", "2a", 0, 0, 0.7399], ["Pt", "2b", 0.5, 0, 0.5547]], "relaxed_in": "r²SCAN", "before_relaxation": {"source": "a calculated one from the Open Quantum Materials Database", "space_group": "Amm2", "cell": {"a": 4.346, "b": 3.382, "c": 10.292}, "sites": [["Zr", "2a", 0, 0, 0], ["Zr", "2b", 0.5, 0, 0.2856], ["Rh", "2a", 0, 0, 0.7395], ["Pt", "2b", 0.5, 0, 0.5553]]}}, "notes_on_the_results": {"notes": ["No lower state came from starting with parallel or opposed spins."]}, "run_times": {"relaxation_and_ground_state": ["The learned potential PET-MAD, first guess at the structure, which DFT may not use (4 atoms): 9 s on 4 vCPUs (AMD EPYC).", "r²SCAN single point, 11 runs: from 6 s (4 atoms, 480 k-points, light settings) to 32 s (8 atoms, 240 k-points, spin-polarised, light settings) on 4 vCPUs (AMD EPYC), summing to 3.0 min.", "r²SCAN relaxation (4 atoms, 480 k-points, 8 steps): 23 s on 4 vCPUs (AMD EPYC).", "r²SCAN relaxation (4 atoms, 3,000 k-points, 6 steps): 33 s on 16 vCPUs (AMD EPYC).", "r²SCAN single point with band energies (4 atoms, 576 k-points, bands at 490 k-points): 29 s on 4 vCPUs (AMD EPYC).", "r²SCAN single point with density of states (4 atoms, 1,944 k-points): 21 s on 4 vCPUs (AMD EPYC).", "r²SCAN+SOC single point with density of states (4 atoms, 1,944 k-points): 29 s on 16 vCPUs (AMD EPYC).", "Together these used 34 vCPU-minutes."]}}